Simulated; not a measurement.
{"formula": "SrCa2YSe4", "space_group": "P2/m", "property": "electric field gradients and quadrupole couplings", "method": {"name": "r²SCAN+rVV10", "program": "dft", "known_error": "In our tests on 74 crystals, 83 quadrupole couplings of various elements lay typically 10% from the measured ones, and within 25% four times in five, though small ones can be far off."}, "notes": ["The gradients are for atoms at rest. Vzz is the tensor's principal value of largest size. A coupling is the size of eQVzz/h, for the isotope's tabulated quadrupole moment Q (Stone, IAEA, INDC(NDS)-0833, 2021). A site's number counts its element's sites in the structure's order."], "caution": "Some of these results are doubtful; see the notes after them.", "values": {"sites": {"Sr": {"Vzz_1e21_V_per_m2": -0.75, "asymmetry": 0.15, "isotope": "87Sr", "quadrupole_coupling_size_MHz": 5.56, "highest_NQR_line_MHz": 0.926}, "Ca1": {"Vzz_1e21_V_per_m2": -0.2, "asymmetry": 0.5, "Vzz_axis": "at 53° to its shortest bond (to Se)", "isotope": "43Ca", "quadrupole_coupling_size_MHz": 0.202, "highest_NQR_line_MHz": 0.042}, "Ca2": {"Vzz_1e21_V_per_m2": 0.23, "asymmetry": 0.9, "Vzz_axis": "at 14° to its shortest bond (to Se)", "isotope": "43Ca", "quadrupole_coupling_size_MHz": 0.227, "highest_NQR_line_MHz": 0.044}, "Y": {"Vzz_1e21_V_per_m2": -0.51, "asymmetry": 0.01}, "Se1": {"Vzz_1e21_V_per_m2": -4.59, "asymmetry": 0.02}, "Se2": {"Vzz_1e21_V_per_m2": 4.82, "asymmetry": 0.01}}}, "structure": {"cell": {"a": 7.253, "b": 4.176, "c": 7.29, "beta": 109.29}, "sites": [["Sr", "1a", 0, 0, 0], ["Ca", "1e", 0.5, 0.5, 0], ["Ca", "1g", 0.5, 0, 0.5], ["Y", "1f", 0, 0.5, 0.5], ["Se", "2m", 0.2499, 0, 0.7408], ["Se", "2n", 0.2559, 0.5, 0.2629]], "relaxed_in": "r²SCAN+rVV10", "starting_structure": "a calculated one from the Alexandria database"}, "ground_state": {"method": "r²SCAN+rVV10", "program": "dft", "energy_above_hull_meV_per_atom": 34, "magnetic_order": "none"}, "notes_on_the_results": {"notes": ["At Sr, Y, Se1 and Se2, a coarser mesh of k-points may change the gradient by up to a quarter, or by 0.04 × 10²¹ V/m² where it is small.", "Where the asymmetry is near 1, Vzz's sign and axis say little."]}, "run_times": {"this_property": ["r²SCAN+rVV10 single point with electric field gradients, 2 runs (8 atoms): 23 s (972 k-points) and 40 s (1,936 k-points) on 16 vCPUs (AMD EPYC)."]}}